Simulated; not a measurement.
{"formula": "Sr2IrP", "space_group": "Amm2", "property": "Bader charges", "method": {"name": "r²SCAN+rVV10, with Bader's analysis of the density", "program": "our DFT code", "known_error": "In our tests on over 100 crystals, our DFT code's and VASP's mean charges of an element differed by 0.01 e in the median, and by about 0.3 e at most, in perchlorates, where our DFT code's match a calculation with all the electrons."}, "notes": ["A Bader charge is not an oxidation state: in a salt it's usually smaller, and in an alloy it also counts how the atoms share the space.", "Our own script averages the atoms' charges, and gives any maximum of the density on a bond between two like atoms of a non-metal or metalloid to those atoms.", "Electrons between the atoms, as in an electride, count as an atom's unless the density has a maximum there.", "The values leave out spin–orbit coupling."], "values": {"mean_charges_e": {"Sr": 1.31, "Ir": -1.47, "P": -1.16}, "mean_basin_volumes_Å3": {"Sr": 20.6, "Ir": 33.7, "P": 28.1}}, "structure": {"cell": {"a": 4.4, "b": 4.693, "c": 9.983}, "sites": [["Sr", "2a", 0, 0, 0], ["Sr", "2b", 0.5, 0, 0.2981], ["Ir", "2a", 0, 0, 0.6879], ["P", "2b", 0.5, 0, 0.6125]], "relaxed_in": "r²SCAN+rVV10", "starting_structure": "a calculated one from the Alexandria database"}, "ground_state": {"method": "r²SCAN+rVV10", "program": "our DFT code", "energy_above_hull_meV_per_atom": 111, "magnetic_order": "none"}, "run_times": {"this_property": ["Our DFT code, r²SCAN+rVV10 single point with Bader charges (4 atoms, 2,048 k-points): 20 s on 16 vCPUs (Intel Xeon)."]}}